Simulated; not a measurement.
{"formula": "Fe3CrV2(PO4)6", "space_group": "P1", "property": "relaxed structure and formation energy", "method": {"name": "r²SCAN+U (U = 2.5 eV on Fe, 1 eV on Cr and 1 eV on V)", "program": "dft", "known_error": "On oxides and halides with a U in our tests, it missed measured formation enthalpies by 0.03 eV per atom and volumes by 1% on average. Its competing phases and elements may have used any of our builds. Put on one zero, their energies agreed within 0.13 meV per atom in nine of ten, but about one magnetic run in fifty ended in another state."}, "notes": ["A learned potential took the relaxation's first steps, and DFT finished it. No distortion of lower symmetry was looked for, except any that an order of spins or orbitals brings, so the crystal may be unstable against one.", "The hull is built from a list of measured and predicted phases of these elements, in the same method. Most of those were relaxed by a learned potential and then loosely by DFT, which in a few left the potential's cell as it was.", "The energies of the metals with a U, and of O₂, F₂ and Cl₂, each have a shift that is fitted to measured formation enthalpies.", "A label such as Fe1 counts that element's sites, in the structure's order.", "The formation energy is relative to Fe's fitted energy, Cr's fitted energy, V's fitted energy, black P (measured enthalpies usually start from red P or else from white P, which lies higher) and O₂'s fitted energy.", "In our tests on oxides, the gap in r²SCAN with a U missed measured ones by 0.5 eV on average, and was about as often too wide as too narrow.", "r²SCAN+U can choose the wrong magnetic order, or give one to a crystal that really has none.", "With a U, an order of the d orbitals can distort a crystal far more than it really does."], "caution": "Some of these results are doubtful; see the notes after them.", "values": {"formation_energy_eV_per_atom": -2.329, "energy_above_hull_meV_per_atom": 39, "band_gap_eV": 1.49, "gap_is_direct": false, "least_direct_gap_eV": 1.62, "density_g_per_cm3": 3.48, "volume_Å3_per_atom": 11.8, "magnetic_order": "ferrimagnetic", "kind_of_order_is_decided_in_this_method": true, "net_moment_μB_per_formula_unit": 2.0, "dimensions_of_bonding": 3, "is_polar": true, "nearest_neighbours_Å": {"P–O": 1.5, "Fe–O": 1.9, "Cr–O": 1.92, "V–O": 2.03}, "neighbours": {"Fe1, Fe2 and Fe3": "6 O at 1.90 to 2.14 Å [FeO₆ octahedron, uneven bonds, angles 74 to 103°]", "Cr": "6 O at 1.92 to 2.03 Å [CrO₆ octahedron, angles 77 to 99°]", "V1 and V2": "6 O at 2.03 to 2.11 Å [VO₆ octahedron, angles 75 to 105°]", "P1, P2, P3, P4, P5 and P6": "4 O at 1.50 to 1.57 Å", "O1, O4, O5, O8, O9, O13, O17, O20 and O24": "1 P at 1.51 Å and 1 Fe at 1.90 to 1.91 Å (P–O–Fe 148 to 150°)", "O2, O3, O6, O7, O10, O11, O14, O18 and O22": "1 P at 1.55 to 1.57 Å, 1 V at 2.03 to 2.11 Å and 1 Fe at 2.06 to 2.14 Å", "O12, O16 and O21": "1 P at 1.50 to 1.51 Å and 1 Cr at 1.92 Å (P–O–Cr 153°)", "O15, O19 and O23": "1 P at 1.56 to 1.57 Å, 1 Cr at 2.00 to 2.03 Å and 1 V at 2.07 to 2.11 Å"}, "shortest_distances_of_other_pairs_Å": {"Cr–V": 2.87, "Fe–V": 2.92}, "lowest_mixture_of_other_formulas": [{"formula": "FePO4", "space_group": "P-1", "share_of_atoms": 0.5, "formation_energy_eV_per_atom": -2.197, "structure_is_from": "the Materials Project"}, {"formula": "VPO4", "space_group": "Cmcm", "share_of_atoms": 0.333, "formation_energy_eV_per_atom": -2.574, "structure_is_from": "the Materials Project"}, {"formula": "CrPO4", "space_group": "Imma", "share_of_atoms": 0.167, "formation_energy_eV_per_atom": -2.47, "structure_is_from": "the Materials Project"}], "energy_above_that_mixture_meV_per_atom": 39}, "structure": {"cell": {"a": 8.299, "b": 8.301, "c": 8.377, "alpha": 61.71, "beta": 61.73, "gamma": 62.06}, "sites": [["Fe", "1a", 0, 0, 0], ["Fe", "1a", 0.2102, 0.2098, 0.2035], ["Fe", "1a", 0.5009, 0.5003, 0.5001], ["Cr", "1a", 0.714, 0.7139, 0.7094], ["V", "1a", 0.3549, 0.354, 0.352], ["V", "1a", 0.8572, 0.8558, 0.852], ["P", "1a", 0.1051, 0.8047, 0.3988], ["P", "1a", 0.309, 0.6043, 0.8978], ["P", "1a", 0.4044, 0.1043, 0.8037], ["P", "1a", 0.6056, 0.9025, 0.3084], ["P", "1a", 0.8066, 0.4024, 0.1011], ["P", "1a", 0.9011, 0.3105, 0.6017], ["O", "1a", 0.0316, 0.8473, 0.2448], ["O", "1a", 0.1037, 0.7599, 0.9115], ["O", "1a", 0.1064, 0.2944, 0.4481], ["O", "1a", 0.1775, 0.9617, 0.3569], ["O", "1a", 0.249, 0.0286, 0.8486], ["O", "1a", 0.2598, 0.6012, 0.4132], ["O", "1a", 0.2912, 0.4508, 0.1009], ["O", "1a", 0.3479, 0.5302, 0.7453], ["O", "1a", 0.3653, 0.1737, 0.9596], ["O", "1a", 0.4186, 0.2589, 0.6026], ["O", "1a", 0.4514, 0.1081, 0.2906], ["O", "1a", 0.4652, 0.6778, 0.8539], ["O", "1a", 0.5285, 0.749, 0.3499], ["O", "1a", 0.6036, 0.4153, 0.2559], ["O", "1a", 0.6099, 0.9493, 0.7874], ["O", "1a", 0.6756, 0.8608, 0.4644], ["O", "1a", 0.7496, 0.3498, 0.5251], ["O", "1a", 0.7604, 0.9163, 0.1058], ["O", "1a", 0.7921, 0.6075, 0.9456], ["O", "1a", 0.8505, 0.2488, 0.0257], ["O", "1a", 0.8569, 0.4662, 0.674], ["O", "1a", 0.9134, 0.1059, 0.7575], ["O", "1a", 0.9507, 0.7888, 0.602], ["O", "1a", 0.9623, 0.362, 0.1725]], "relaxed_in": "r²SCAN+U (U = 2.5 eV on Fe, 1 eV on Cr and 1 eV on V)", "before_relaxation": {"source": "a calculated one from the Materials Project", "space_group": "R3", "cell": {"a": 8.647, "c": 20.399}, "sites": [["Fe", "3a", 0, 0, 0], ["Fe", "3a", 0, 0, 0.2071], ["Fe", "3a", 0, 0, 0.501], ["Cr", "3a", 0, 0, 0.7118], ["V", "3a", 0, 0, 0.3537], ["V", "3a", 0, 0, 0.8554], ["P", "9b", 0.0006, 0.7024, 0.1032], ["P", "9b", 0.0385, 0.3706, 0.2715], ["O", "9b", 0.0081, 0.2023, 0.6662], ["O", "9b", 0.009, 0.804, 0.1655], ["O", "9b", 0.0099, 0.8329, 0.7809], ["O", "9b", 0.0118, 0.1784, 0.2819], ["O", "9b", 0.139, 0.6767, 0.7084], ["O", "9b", 0.14, 0.4614, 0.2089], ["O", "9b", 0.1649, 0.4872, 0.5935], ["O", "9b", 0.1659, 0.6768, 0.0926]]}}, "notes_on_the_results": {"notes": ["The crystal's structure is within 0.1 Å of space group R3.", "The crystal's relaxation began in space group R3 with 36 atoms in the primitive cell, and didn't keep that symmetry.", "Through its 6 O, each Fe shares a face with 1 V, and corners with 6 P. Through its 6 O, Cr shares a face with 1 V, and corners with 6 P. Through its 6 O, V1 shares faces with 2 Fe, and corners with 6 P. Through its 6 O, V2 shares faces with 1 Fe and 1 Cr, and corners with 6 P. Through its 4 O, each P shares corners with 3 Fe, 1 Cr and 2 V.", "The FePO₄ in the mixture lies 17 meV per atom below a measured form, which is in space group P3_121 (COD 1518115).", "No other structure of this formula was found to lie lower.", "Occupations of the d shells' natural orbitals, out of 1 for each spin, with U = 1 eV on Cr and 2.5 eV on Fe and 1 eV on V: Fe1, majority 1.00, 0.99 × 4 and minority 0.22, 0.21, 0.11 × 2, 0.08; Fe2, majority 1.00, 0.99 × 4 and minority 0.22, 0.21, 0.11, 0.10, 0.08; Fe3, majority 1.00, 0.99 × 4 and minority 0.22, 0.21, 0.11 × 2, 0.08; Cr, majority 0.98, 0.97 × 2, 0.27 × 2 and minority 0.22 × 2, 0.10, 0.09, 0.08. Other sites are left out.", "The electrons with a U may settle in several states, and this is the lowest that a search found in this cell. The orbitals with a U have less symmetry than the starting structure, and the atoms were free to follow.", "The band gap runs from the top of the valence bands at the zone-boundary point k = (0, 0.5, 0.5) in the minority spin to the bottom of the conduction bands at the zone-boundary point k = (0, 0.5, 0.5) in the other. The least direct gap within one spin lies at the zone-boundary point k = (0, 0.5, 0.5). Here k is in the reciprocal axes of the conventional cell."]}, "run_times": {"relaxation_and_ground_state": ["The learned potential PET-OMat, first guess at the structure, which DFT may not use (36 atoms): 16 s on 4 vCPUs (AMD EPYC).", "r²SCAN+U single point (36 atoms, 3×3×3 k-mesh, spin-polarised): 31 s on 16 vCPUs (AMD EPYC).", "r²SCAN+U search for the lowest filling of the orbitals, 3 runs (36 atoms, spin-polarised, light settings): from 61 s (8 k-points) to 25 min (9 k-points) on 4 vCPUs (AMD EPYC), summing to 36 min.", "r²SCAN+U single point, 62 runs: from 18 s (36 atoms, 3×3×3 k-mesh, spin-polarised, light settings) to 63 s (36 atoms, 3×3×3 k-mesh, spin-polarised) on 16 vCPUs, summing to 32 min.", "r²SCAN+U relaxation, 8 runs (spin-polarised): from 77 s (36 atoms, 3×3×3 k-mesh, 6 steps) to 4.8 min (36 atoms, 3×3×3 k-mesh, 16 steps) on 16 vCPUs (AMD EPYC), summing to 20 min.", "r²SCAN+U single point with band energies, 2 runs (36 atoms, 5×5×5 k-mesh, spin-polarised): 2.6 min (bands at 38 k-points) and 2.8 min (bands at 119 k-points) on 16 vCPUs (AMD EPYC).", "Together these used 18 vCPU-hours."]}}